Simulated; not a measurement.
{"formula": "NiFeS4", "space_group": "P2_1/c", "property": "refractive index and optical absorption", "method": {"name": "r²SCAN by independent particles, moved to HSE06's gap, without excitons, local fields, phonons or spin–orbit coupling", "program": "dft"}, "notes": ["HSE06 can open a false gap in a magnetic chalcogenide, pnictide or intermetallic compound of V, Cr, Fe, Co or Ni that is really a metal, or make a real gap far too wide: in one of our tests three times the measured one.", "The onsets share the error of HSE06's gap. In our tests on 44 magnetic insulators of 3d metals, HSE06 missed the measured gap, mostly an edge of absorption, by 0.7 eV on average, and was usually too wide.", "Coordinates of k are in the reciprocal axes of the conventional cell.", "The remaining notes are on the crystal's structure and ground state.", "r²SCAN's large moments can open a gap in a chalcogenide or pnictide of Fe, Co or Ni that is really a metal, as FeSe is, though a real gap may also be over twice as wide.", "r²SCAN can choose the wrong magnetic order, or give one to a crystal that really has none."], "caution": "Some of these results are doubtful; see the notes after them.", "values": {"refractive_index_at_long_wavelengths": 3.34, "electronic_permittivity": 11.2, "refractive_index_at_589_nm": 3.88, "refractive_index_at_589_nm_by_polarisation": {"at 26° from a": 3.8, "along b": 3.91, "at 26° from c": 3.93}, "birefringence_at_long_wavelengths": 0.043, "birefringence_at_589_nm": 0.134, "abbe_number": null, "onset_of_direct_absorption_at_1_per_μm_eV": 2.2, "onset_above_band_gap_eV": 0.19, "onset_of_direct_absorption_at_10_per_μm_eV": 2.57, "direct_absorption_at_589_nm_per_μm": 0, "efficiency_of_an_ideal_solar_cell_0.5_μm_thick_by_direct_absorption_percent": 16.5}, "structure": {"cell": {"a": 5.556, "b": 5.537, "c": 5.532, "beta": 89.83}, "sites": [["Ni", "2a", 0, 0, 0], ["Fe", "2d", 0.5, 0, 0.5], ["S", "4e", 0.1187, 0.1037, 0.6039], ["S", "4e", 0.4001, 0.6173, 0.6176]], "relaxed_in": "r²SCAN", "starting_structure": "a calculated one from the Materials Project"}, "ground_state": {"method": "r²SCAN", "program": "dft", "energy_above_hull_meV_per_atom": 14, "magnetic_order": "antiferromagnetic"}, "notes_on_the_results": {"notes": ["The shift to HSE06's gap, of 1.30 eV, is probably set by d or f levels. It would then be false for the other transitions, and this spectrum far from the real one.", "Every transition is moved up by 1.30 eV, which makes the least direct gap 2.19 eV, as in HSE06. The band gap in HSE06 is 2.01 eV, and without phonons nothing is absorbed between the two.", "The transition across r²SCAN's least direct gap, at the zone-boundary point k = (0, 0, 0.5), is weak: its Kane energy 2|p|²/m is 0.09 eV, as a mean over polarisations. The first transition at that point whose mean Kane energy is 1 eV or more lies 1.19 eV higher.", "The polarisations' onsets lie close together: their spread, from where one reaches 1 per μm to where all do, is 0.05 eV.", "Up to 9 eV, the mean ε₂, smoothed, has peaks of 15 at 3.4 eV and 13 at 4.8 eV.", "The mean index rises by 0.5845 from 656 to 486 nm, for an Abbe number of 4.9, which doesn't count, since the crystal absorbs at or near those wavelengths.", "Sunlight (AM1.5G) offers 14.4 mA/cm² above the band gap of 2.01 eV, of which a film 500 nm thick on a mirror, with no reflection at its front, absorbs 10.5 by direct transitions. With only the radiative loss of a perfect absorber with that gap, a film's efficiency would be 16.5%. That is as uncertain as the absorption near the edge.", "The shift exceeds the gap that it corrects, so the strength of the absorption near the edge is uncertain. Where that absorption is strong, the index is uncertain too, even at long wavelengths. In a magnet one shift for all transitions is crude, and those within an ion's own shell, which colour many such crystals, are missing.", "If this gap lies between the filled and the empty d levels of Fe, HSE06 may overstate it, since in pyrite it sets such levels over 1 eV farther apart than GW does (Zhang and Jiang, 2021, Front. Chem. 9, 747972). The onsets would then be too high, and the index too low."], "on_the_method": {"known_error": "In our test on pyrite, in which so large a shift was set by d levels, this method put the edge of absorption over 1 eV too high."}}, "run_times": {"this_property": ["HSE06 single point with band energies (12 atoms, 54 k-points, bands at 8 k-points, spin-polarised): 65 s on 16 vCPUs (AMD EPYC).", "r²SCAN single point with independent-particle optics, 2 runs (12 atoms, 250 k-points, spin-polarised): 76 s (1 k-point for the optics, 36 empty bands) and 13 min (57 empty bands) on 16 vCPUs (AMD EPYC).", "Together these used 4.1 vCPU-hours."]}}